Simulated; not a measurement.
{"material": "amorphous Si₆₄C₃₆ at 2.368 g/cm³", "nominal_atomic_percent": {"C": 36.0, "Si": 64.0}, "how_its_cells_were_made": "Learned potentials (NEPs) cooled 6 melts of about 100 atoms (starting temperature 3000 to 3600 K) at 6.7 to 32 K/ps, at the stated density. Of several coolings of each, the amorphous one of lowest energy was annealed by the learned potential PET-MAD. The amorphous ones were 3 from the NEP fitted to PBEsol. VASP, in r²SCAN+rVV10 without spin, then relaxed each glass's atoms at 0 K. Springs hindered gas molecules from forming while it was hot. The density is an input. So fast a quench leaves far more dangling bonds than a real film has, and the composition may really crystallise or unmix.", "cell": "Number 1 of 3. One cell's values scatter about the glass's.", "atoms_in_the_cell": {"C": 36, "Si": 64}, "structure": {"method": "A learned potential's quench, last relaxed in r²SCAN+rVV10 by our DFT code.", "cubic_cell_side_angstrom": 11.607, "positions_angstrom": {"C": [[6.83, 1.77, 6.48], [5.11, 5.94, 4.64], [11.58, 2.8, 4.42], [8.2, 8.17, 4.16], [6.66, 10.82, 4.63], [8.97, 10.47, 2.35], [4.2, 3.4, 6.51], [4.31, 1.12, 4.65], [6.49, 0.66, 2.31], [6.99, 6.54, 11.32], [3.38, 8.89, 7.99], [10.92, 8.22, 2.48], [5.89, 9.02, 9.67], [1.8, 6.33, 8.18], [3.92, 6.65, 10.34], [3.47, 5.9, 1.89], [10.51, 9.99, 4.9], [7.39, 5.8, 2.57], [5.57, 8.37, 3.2], [9.02, 1.01, 4.43], [4.63, 5.97, 7.41], [4.53, 2.94, 2.15], [11.41, 5.05, 6.76], [6.69, 3.16, 4.13], [7.51, 5.64, 5.85], [9.53, 7.67, 6.72], [9.31, 3.3, 6.26], [11.11, 0.59, 6.77], [10.07, 5.73, 4.2], [2.7, 7.86, 3.43], [2.23, 5.18, 4.99], [0.59, 7.64, 5.4], [7.53, 3.24, 1.05], [6.31, 8.45, 6.54], [5.23, 11.21, 7.33], [8.36, 10.75, 6.99]], "Si": [[7.93, 9.42, 1.16], [3.76, 4.68, 10.31], [9.68, 11.39, 5.78], [8.07, 2.38, 5.25], [7.82, 9.11, 9.53], [0.36, 9.79, 1.95], [5.17, 9.37, 7.85], [1.75, 3.37, 4.57], [5.82, 0.53, 8.89], [4.87, 4.21, 8.14], [3.46, 7.04, 8.45], [6.17, 10.95, 0.93], [0.56, 3.63, 7.83], [8.17, 11.3, 8.84], [8.49, 7.72, 11.27], [3.48, 2.3, 3.41], [4.36, 7.01, 3.32], [9.27, 5.5, 2.49], [1.51, 4.92, 9.5], [2.54, 2.4, 6.71], [0.63, 6.38, 11.23], [3.92, 5.11, 5.78], [10.32, 1.84, 3.27], [10.59, 4.23, 5.31], [5.45, 2.43, 5.44], [0.58, 1.2, 5.36], [5.29, 11.54, 3.6], [6.34, 2.49, 2.32], [6.7, 5.03, 4.2], [9.61, 9.18, 3.5], [6.59, 9.0, 4.73], [4.4, 4.46, 1.11], [2.04, 6.09, 3.25], [0.36, 10.52, 7.62], [5.96, 6.63, 6.26], [1.2, 6.13, 6.35], [10.97, 8.77, 6.25], [2.82, 6.96, 0.36], [3.7, 0.26, 6.33], [0.54, 7.45, 9.12], [2.49, 9.89, 6.64], [6.74, 5.06, 0.91], [10.37, 7.05, 1.02], [4.66, 9.75, 2.28], [8.84, 6.8, 5.22], [8.79, 1.89, 9.31], [10.35, 2.18, 7.55], [10.26, 0.02, 1.56], [8.1, 8.82, 7.25], [9.38, 3.37, 1.72], [7.22, 7.69, 2.62], [6.84, 2.74, 8.15], [11.5, 6.89, 3.75], [10.2, 6.22, 7.83], [8.32, 4.6, 7.22], [0.5, 10.69, 4.13], [6.78, 11.51, 6.35], [5.64, 7.33, 10.5], [1.89, 8.81, 4.76], [5.06, 10.61, 10.5], [7.87, 11.57, 3.38], [8.76, 2.0, 0.06], [2.58, 8.85, 1.77], [2.09, 9.56, 9.32]]}}, "density": {"method": "It's an input.", "g_per_cm3": 2.37}, "pressure": {"method": "The static pressure at that density, in r²SCAN+rVV10 by our DFT code.", "known_error": "It was within 1.5 GPa of VASP's in 19 films. It depends on the quench, and isn't a prediction of a deposited film's stress.", "gpa": -2.9}, "thermal_conductivity": {"method": "Calculated by the harmonic theory of Allen and Feldman, in r²SCAN+rVV10 without spin, by our plane-wave PAW DFT code. That relaxed the cell's atoms again at its volume, to 0.003 eV/Å, and found its force constants by perturbation theory, at 500 eV and the k-point (¼, ¼, ¼). They were interpolated to 4×4×4 wavevectors. The long-ranged forces of the Born charges are left out in this cell, where the filled and empty levels at that k-point, which may be a defect's, lie within 0.5 eV, and the levels there are smeared by 0.05 eV. A mode's diffusivity sums its couplings to the others by the heat flux, and we gave that sum's delta function a Gaussian's standard deviation of 1.5 meV, which is four spacings of the lower half of the modes. The modes have Bose–Einstein statistics, and the structure is frozen at every temperature. Anharmonicity, the long free paths of sound waves, any electrons' heat and a film's interfaces are left out.", "known_error": "It failed its check, and can read far too low. For 17 films of silicon nitride, silicon and carbon at room temperature, it gave a median 0.7 of the measured value, and 0.4 to 1.0 for eight in ten. It told them apart no better than one constant does. Hydrogenated silicon came out at a third of the measured value, and a bulk diamond-like carbon at under a tenth. Three carbon films read 0.8 to 1.5 at room temperature, and 0.4 to 0.9 at 100 K.", "cautions": ["Some of these results are doubtful; see the notes after them."], "at_300_k_w_per_m_k": 0.801, "along_x_y_and_z_at_300_k_w_per_m_k": [0.827, 0.956, 0.62], "by_temperature_w_per_m_k": {"100 K": 0.371, "150 K": 0.554, "200 K": 0.673, "250 K": 0.75, "300 K": 0.801, "400 K": 0.862, "500 K": 0.894, "600 K": 0.913}, "notes_on_the_results": {"cautions": ["In this cell, halving or doubling the Gaussian changes the value at 100 K by 15%."]}}, "notes_on_the_results": {"remarks": ["3 of the 6 melts ended with crystallites or stacked layers, and are left out.", "The cells that count have small voids, as 3% of their volume lies over 2.5 Å from any atom."]}, "run_times": ["r²SCAN+rVV10 relaxation, perturbation theory and Allen–Feldman sums in our DFT code (100 atoms): 588 s on 16 vCPUs (AMD EPYC)."]}